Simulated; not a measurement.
{"formula": "Ag2GaAlO4", "space_group": "P-3m1", "property": "core-level binding energy in X-ray photoemission", "of": {"line": "O 1s"}, "method": {"name": "HSE06 without the valence electrons' spin–orbit coupling, with a core electron taken out of one atom in a supercell of 72 atoms, and the valence electrons relaxed (ΔSCF)", "program": "dft", "known_error": "In our tests without moments, this calculation in HSE06 missed 25 measured lines of B to Ti by 0.45 eV on average, mostly on the low side."}, "notes": ["The hole leaves the supercell charged. The DFT code adds 0.37 eV for its periodic images, with the electrons' permittivity of 5.1 to 5.6 that it gives in r²SCAN.", "Counted from the valence band's top, an energy tells as much of that top as of the atom's charge, and a spectrum that is counted from the Fermi level would lie higher.", "The sites of O are numbered as the structure lists them, and a value without a site is the mean over its atoms.", "The energies are the calculation's own, with no measured line to set their scale. In the supercell, the DFT code's search for a lower state of the electrons was off. Satellites, vibrations and surfaces are left out.", "The remaining notes are on the crystal's structure and ground state.", "r²SCAN puts Cu's and Ag's filled d levels too high, so such a compound's gap is typically 0.8 to 1.5 eV too narrow, and can close."], "structure": {"cell": {"a": 2.931, "c": 12.349}, "sites": [["Ag", "2d", "1/3", "2/3", 0.253], ["Ga", "1a", 0, 0, 0], ["Al", "1b", 0, 0, 0.5], ["O", "2d", "1/3", "2/3", 0.0827], ["O", "2d", "1/3", "2/3", 0.4238]], "relaxed_in": "r²SCAN", "starting_structure": "a calculated one from the Open Quantum Materials Database"}, "values": {"binding_energy_from_the_valence_band_top_eV": 527.88, "binding_energy_from_the_valence_band_top_by_site_eV": {"O1": 527.81, "O2": 527.94}, "counted_from": "the valence band's top"}, "ground_state": {"method": "r²SCAN", "program": "dft", "energy_above_hull_meV_per_atom": 8, "magnetic_order": "none"}, "notes_on_the_results": {"notes": ["The same calculation in plain r²SCAN gives a mean of 529.22 eV. Part of that difference is the core's own, and alike in all of the element's crystals."]}, "run_times": {"this_property": ["HSE06 single point (8 atoms, 162 k-points): 9 s on 16 vCPUs (AMD EPYC).", "r²SCAN DFPT permittivity and Born charges with their ground state (8 atoms, 225 k-points, 225-point k-mesh for the density and further k-points of its own for the field's response): 5 s on 16 vCPUs (AMD EPYC).", "pydefect, image-charge correction: 2 s on 4 vCPUs (Intel Xeon).", "HSE06 ΔSCF core-level binding energy from a ground state and a spin-polarised core-hole run, 2 runs (72 atoms, 18 k-points): 17 to 18 min each on 32 vCPUs (AMD EPYC).", "r²SCAN single point (8 atoms, 162 k-points): 6 s on 4 vCPUs (AMD EPYC).", "r²SCAN ΔSCF core-level binding energy from a ground state and a spin-polarised core-hole run, 2 runs (72 atoms, 18 k-points): 74 to 99 s each on 16 vCPUs (AMD EPYC).", "Together these used 19 vCPU-hours."]}}